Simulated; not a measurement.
{"formula": "CoNi8", "space_group": "I4/mmm", "property": "surface energy and work function", "of": {"face": "(1 0 0)", "termination": "3 Ni, with CoNi2 at 1.22 Å beneath it as cut"}, "method": {"name": "r²SCAN on a slab", "program": "dft", "known_error": "In our r²SCAN tests on four faces of Fe and Ni, work functions were 0.25 to 1.0 eV too low, and Fe's mean surface energy matched measurement; other magnets' are untested."}, "notes": ["The slab was started in the crystal's magnetic order, and no other was tried at the face.", "The surface stress is rough: in our test on one face of a metal, it went from 0.8 to 1.9 N/m with the mesh and the thickness.", "The moments are sizes, for each element's outermost atoms, however deep those lie. Each is within a sphere whose radius is about 0.4 of its atom's shortest bond, so a change in that bond at the face changes the value by that alone.", "The cut breaks 62.2 Ni–Ni (2.46 to 2.48 Å) and 7.8 Co–Ni (2.45 Å) bonds per nm², for the two new faces together.", "The slab is bare and stoichiometric. A learned potential (PET-OMat) chose its cut and starting positions, from which r²SCAN relaxed it. A reconstruction may have been missed, and no other thickness was tried.", "The remaining notes are on the crystal's structure and ground state.", "r²SCAN can give a metal moments that are too large, or that the real one lacks, and can choose the wrong order."], "values": {"surface_energy_J_per_m2": 2.55, "work_function_eV": 4.43, "tensile_surface_stress_averaged_over_directions_N_per_m": 2.1, "outer_atoms_move_out_from_slab_middle_A": {"Ni": -0.08}, "moment_within_spheres_of_topmost_atoms_μB": {"Ni": 0.95, "Co": 2.09}, "their_moment_within_spheres_in_the_crystal_μB": {"Ni": 0.81, "Co": 2.08}}, "structure": {"cell": {"a": 7.366, "c": 3.49}, "sites": [["Co", "2a", 0, 0, 0], ["Ni", "8h", 0.3349, 0.3349, 0], ["Ni", "8i", 0.3323, 0, 0]], "relaxed_in": "r²SCAN", "starting_structure": "a calculated one from the Alexandria database", "slab": {"atoms": 27, "thickness_A": 11.0, "surface_cell": {"a": 3.49, "b": 7.37, "gamma": 90.0}}}, "ground_state": {"method": "r²SCAN", "program": "dft", "energy_above_hull_meV_per_atom": 0, "magnetic_order": "ferromagnetic"}, "notes_on_the_results": {"notes": ["Another cut of this face gives 2.63 J/m²."]}, "run_times": {"this_property": ["The learned potential PET-OMat, first guess at the structure, which DFT may not use (9 atoms): 9 s on 4 vCPUs (AMD EPYC).", "The learned potential PET-OMat, screening and relaxations of candidate slabs, 3 runs (at most 96 atoms): from 38 s (1 face) to 97 s (13 faces) on 16 vCPUs (AMD EPYC), summing to 3.0 min.", "r²SCAN relaxation in a fixed cell, 4 runs (spin-polarised, cell with vacuum): from 41 s (27 atoms, 55 k-points, 4 steps) to 5.0 min (54 atoms, 30 k-points, 9 steps) on 16 vCPUs (AMD EPYC), summing to 8.6 min.", "r²SCAN single point, 8 runs (spin-polarised): from 48 s (9 atoms, 2,112 k-points) to 4.6 min (54 atoms, 64 k-points, cell with vacuum) on 16 vCPUs (AMD EPYC), summing to 16 min.", "Together these used 7.4 vCPU-hours.", "These runs were for 4 cuts of its faces together."]}}